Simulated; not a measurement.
{"formula": "MnPt2Zn", "space_group": "P4/mmm", "property": "relaxed structure and formation energy", "method": {"name": "r²SCAN", "program": "our DFT code", "known_error": "On magnetic metals in our tests, it missed measured formation enthalpies by 0.08 eV per atom and volumes by 2% on average. Its competing phases and elements may have used any of our builds. Put on one zero, their energies agreed within 0.13 meV per atom in nine of ten, but about one magnetic run in fifty ended in another state."}, "notes": ["A learned potential took the relaxation's first steps, and DFT finished it. No distortion of lower symmetry was looked for, except any that an order of spins or orbitals brings, so the crystal may be unstable against one.", "The values with spin–orbit coupling rest on a further run, with no atom moved and the spins started along c. All the others leave it out. In our tests on six compounds, our DFT code and VASP differed by 0.01 eV per atom on average in the coupling's effect on the formation energy.", "The hull is built from a list of measured and predicted phases of these elements, in the same method. Most of those were relaxed by a learned potential and then loosely by DFT, which in a few left the potential's cell as it was.", "In our tests the cohesive energies of 22 transition metals missed by 0.4 eV per atom on average, and a compound carries its elements' errors in proportion.", "The states at the Fermi level are averaged over about 0.1 eV.", "The formation energy is relative to antiferromagnetic δ-Mn (lower in r²SCAN than its usual form), fcc Pt and hcp Zn.", "r²SCAN can give a metal moments that are too large, or that the real one lacks, and can choose the wrong order."], "values": {"formation_energy_eV_per_atom": -0.676, "energy_above_hull_meV_per_atom": 23, "cohesive_energy_eV_per_atom": 4.69, "band_gap_eV": 0.0, "states_at_fermi_level_per_eV_per_atom": 0.26, "unenhanced_sommerfeld_coefficient_mJ_per_K2_per_mol_of_atoms": 0.62, "density_g_per_cm3": 14.59, "volume_Å3_per_atom": 14.52, "magnetic_order": "antiferromagnetic", "kind_of_order_is_decided_in_this_method": true, "net_moment_μB_per_formula_unit": 0.0, "formation_energy_with_spin_orbit_eV_per_atom": -0.647, "band_gap_with_spin_orbit_eV": 0.0, "states_at_fermi_level_with_spin_orbit_per_eV_per_atom": 0.27, "dimensions_of_bonding": 3, "is_polar": false, "nearest_neighbours_Å": {"Mn–Pt": 2.69, "Pt–Zn": 2.69}, "neighbours": {"Mn": "8 Pt at 2.69 Å and 4 Zn at 2.86 Å [cuboctahedron]", "Pt": "4 Mn at 2.69 Å, 4 Zn at 2.69 Å and 4 Pt at 2.86 Å [cuboctahedron]", "Zn": "8 Pt at 2.69 Å and 4 Mn at 2.86 Å [cuboctahedron]"}, "shortest_distances_of_other_pairs_Å": {"Mn–Mn": 3.55, "Zn–Zn": 3.55}, "lowest_mixture_of_other_formulas": [{"formula": "MnPt", "space_group": "P4/mmm", "share_of_atoms": 0.5, "formation_energy_eV_per_atom": -0.76, "structure_is_from": "the Materials Project"}, {"formula": "PtZn", "space_group": "P4/mmm", "share_of_atoms": 0.5, "formation_energy_eV_per_atom": -0.632, "structure_is_from": "the Materials Project"}], "energy_above_that_mixture_meV_per_atom": 20}, "structure": {"cell": {"a": 4.042, "c": 3.554}, "sites": [["Mn", "1a", 0, 0, 0], ["Pt", "2e", 0, 0.5, 0.5], ["Zn", "1c", 0.5, 0.5, 0]], "relaxed_in": "r²SCAN", "before_relaxation": {"source": "a calculated one from the Alexandria database", "space_group": "P4/mmm", "cell": {"a": 4.061, "c": 3.606}, "sites": [["Mn", "1a", 0, 0, 0], ["Pt", "2e", 0, 0.5, 0.5], ["Zn", "1c", 0.5, 0.5, 0]]}}, "notes_on_the_results": {"notes": ["The crystal lies 23 meV per atom above another structure of this formula, one from the Materials Project in space group I4/mmm. That structure has a formation energy of −0.699 eV per atom and 14.4 Å³ per atom, and is listed with 4 atoms in its primitive cell. On its own mesh of k-points, that structure's gap is zero in r²SCAN.", "Its electrons could fill whole bands, but these overlap the next by at least 1.59 eV."]}, "run_times": {"relaxation_and_ground_state": ["The learned potential PET-OMat, first guess at the structure, which DFT may not use (4 atoms): 7 s on 4 vCPUs (AMD EPYC).", "Our DFT code, r²SCAN single point, 12 runs (spin-polarised): from 6 s (4 atoms, 144 k-points) to 29 s (16 atoms, 144 k-points, light settings) on 4 vCPUs (AMD EPYC), summing to 2.8 min.", "Our DFT code, r²SCAN single point (16 atoms, 144 k-points, spin-polarised, light settings): 9 s on 16 vCPUs (AMD EPYC).", "Our DFT code, r²SCAN relaxation (4 atoms, 686 k-points, spin-polarised, 5 steps): 18 s on 4 vCPUs (AMD EPYC).", "Our DFT code, r²SCAN relaxation, 3 runs (spin-polarised): from 10 s (8 atoms, 350 k-points, 5 steps) to 16 s (4 atoms, 3,328 k-points, 5 steps) on 16 vCPUs (AMD EPYC), summing to 40 s.", "Our DFT code, r²SCAN single point with band energies (8 atoms, 720 k-points, bands at 188 k-points, spin-polarised): 12 s on 16 vCPUs (AMD EPYC).", "Our DFT code, r²SCAN single point with density of states (8 atoms, 200 k-points, 1,600-point k-mesh for the density of states, spin-polarised): 10 s on 16 vCPUs (AMD EPYC).", "Our DFT code, r²SCAN+SOC single point with density of states (8 atoms, 200 k-points, 1,600-point k-mesh for the density of states): 20 s on 16 vCPUs (AMD EPYC).", "Together these used 37 vCPU-minutes."]}}